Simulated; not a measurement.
{"formula": "Eu2Ge", "space_group": "Pnma", "property": "band gap", "method": {"name": "HSE06, without phonons or spin–orbit coupling", "program": "dft", "known_error": "In our tests HSE06 and r²SCAN disagreed on which magnets are half-metals, as on Co₂MnSi and Co₂FeSi, and we have no test of one spin's gap against measurement."}, "notes": ["HSE06 exaggerates a metal's splitting of the spins, and can make a half-metal of one that really has no such gap, or no moments.", "The remaining notes are on the crystal's structure and ground state.", "r²SCAN puts Eu's filled 4f levels too high, which narrows the gap of a compound of divalent Eu or closes it, and its volume can be 5% too small.", "r²SCAN can choose the wrong magnetic order in a metal."], "structure": {"cell": {"a": 7.693, "b": 4.928, "c": 9.433}, "sites": [["Eu", "4c", 0.0249, 0.25, 0.1787], ["Eu", "4c", 0.1522, 0.25, 0.5765], ["Ge", "4c", 0.2467, 0.25, 0.8922]], "relaxed_in": "r²SCAN", "starting_structure": "a measured one from the Crystallography Open Database"}, "values": {"band_gap_eV": 0.0, "gap_of_one_spin_eV": 0.67}, "ground_state": {"method": "r²SCAN", "program": "dft", "energy_above_hull_meV_per_atom": 0, "band_gap_eV": 0.0, "magnetic_order": "ferromagnetic"}, "notes_on_the_results": {"notes": ["The bands touch, cross or nearly do, so any gap is under 0.05 eV.", "The band edges aren't followed once the gap has closed, so how far the bands overlap or have crossed is unknown.", "It is a half-metal in HSE06: the minority spin has a gap of 0.67 eV, with the Fermi level about 0.2 eV above the gap's lower edge.", "In r²SCAN it is a half-metal too."]}, "run_times": {"this_property": ["HSE06 single point with band energies (12 atoms, 54 k-points, bands at 12 k-points, spin-polarised): 3.1 min on 16 vCPUs (AMD EPYC).", "PBEsol+U single point, 2 runs (12 atoms, 12 k-points, spin-polarised): 17 to 18 s each on 4 vCPUs (AMD EPYC).", "PBEsol+U search for the lowest filling of the orbitals (12 atoms, 12 k-points, spin-polarised, light settings): 77 s on 4 vCPUs (AMD EPYC).", "HSE06 single point with band energies (12 atoms, 54 k-points, bands at 12 k-points, spin-polarised): 9.3 min on 32 vCPUs (AMD EPYC).", "Together these used 5.9 vCPU-hours."]}}